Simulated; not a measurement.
{"formula": "ZrSiO4", "space_group": "I4_1/amd", "property": "relaxed structure and ground state", "method": {"name": "r²SCANh", "program": "dft", "in_general": "The crystal is relaxed with density functional theory in a plane-wave PAW code, using r²SCANh, a hybrid of r²SCAN with a tenth of exact exchange, with spin. DFT starts from a learned potential's guess (PET-MAD or PET-OMat) where that lies near the starting structure, and from the starting structure too where the guess goes far. A few collinear magnetic orders are tried wherever a moment survives, and the relaxation keeps the starting symmetry unless such an order lowers it. All this is at 0 K, for perfectly ordered crystals, without zero-point energy, spin–orbit coupling, a Hubbard U or long-range dispersion forces. Here r²SCAN relaxes each crystal first and searches its magnetic orders. r²SCANh then relaxes it again on a coarser k-mesh, and its energy is corrected to the usual mesh by the change that r²SCAN shows between the two. That leaves an error of about 2 meV per atom in an insulator, and up to 20 in a metal. Where both functionals give a crystal no moments and a gap of over 0.15 eV, and r²SCAN shows that the coarser mesh displaces its structure, that is corrected in the same way."}, "structure": {"origin_choice": 2, "cell": {"a": 6.608, "c": 5.975}, "sites": [["Zr", "4a", 0, 0.75, 0.125], ["Si", "4b", 0, 0.25, 0.375], ["O", "16h", 0, 0.066, 0.1959]], "relaxed_in": "r²SCANh", "starting_structure": "a measured one from the Crystallography Open Database", "before_relaxation": {"space_group": "I4_1/amd", "origin_choice": 2, "cell": {"a": 6.614, "c": 5.985}, "sites": [["Zr", "4a", 0, 0.75, 0.125], ["Si", "4b", 0, 0.25, 0.375], ["O", "16h", 0, 0.0658, 0.1954]]}}, "values": {"volume_Å3_per_atom": 10.87, "density_g_per_cm3": 4.67, "formation_energy_eV_per_atom": -3.457, "band_gap_eV": 6.22, "least_direct_gap_eV": 6.47, "magnetic_order": "none"}, "measured": ["Measured at an unlisted temperature: a = 6.604 Å and c = 5.978 Å (Kolesov et al., European Journal of Mineralogy, 2001; COD 9005518). The relaxed volume is 0.1% larger. In the measured cell, the relaxed fractional coordinates put every atom within 0.01 Å of its measured place.", "The calculation began from the structure of COD 9002555 (Finch et al., American Mineralogist 86, 681, 2001)."], "notes_on_the_results": {"notes": ["Relaxed ZrSiO₄: space group I4_1/amd, 12 atoms in the primitive cell, 10.87 Å³ per atom, 4.67 g/cm³", "Neighbours: Zr has 8 O (4 at 2.13 and 4 at 2.27 Å). Si has 4 O at 1.62 Å [SiO₄ tetrahedron, angles 97 to 116°]. O has 1 Si at 1.62 Å and 2 Zr at 2.13 and 2.27 Å. The shortest Zr–Si distance is 2.99 Å, Zr–Zr 3.63 Å and Si–Si 3.63 Å.", "Formation energy: −3.457 eV per atom, from ω-Zr (space group P6/mmm; r²SCANh puts this form 13 meV per atom lower than hcp Zr), Si (space group Fd-3m) and O₂ molecules.", "Magnetism: no moments.", "r²SCAN had relaxed the crystal to 10.95 Å³ per atom.", "Band gap (r²SCANh): 6.22 eV, indirect, from Γ to a point near k = (0.42, 0.39, 0.45). The least direct gap is 6.47 eV, at Γ. On this structure r²SCAN's gap is 5.27 eV, and its least direct gap is 5.50 eV. Here k is in the reciprocal axes of the conventional cell."]}, "run_times": {"this_calculation": ["r²SCAN single point, 4 runs (12 atoms): from 2 s (3×3×3 k-mesh) to 7 s (4×4×4 k-mesh, spin-polarised) on 4 vCPUs, summing to 18 s.", "r²SCAN relaxation (12 atoms, 4×4×4 k-mesh, 4 steps): 7 s on 4 vCPUs (AMD EPYC).", "r²SCANh relaxation (12 atoms, 3×3×3 k-mesh, 5 steps): 58 s on 16 vCPUs (Intel Xeon).", "r²SCAN single point with band energies, 3 runs (12 atoms, 4×4×4 k-mesh): from 3 s (bands at 27 k-points) to 5 s (bands at 60 k-points) on 4 vCPUs (Intel Xeon), summing to 12 s.", "r²SCANh single point with band energies (12 atoms, 45 k-points, bands at 3 k-points): 75 s on 16 vCPUs (Intel Xeon).", "Together these used 38 vCPU-minutes."]}}